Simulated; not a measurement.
{"formula": "Sc3GaTe6", "space_group": "Cmc2_1", "property": "point defect", "of": {"defect": "Zr on Sc's site", "site": ["Sc", "4a", 0, 0.0924, 0]}, "method": {"name": "DD-RSH-CAM supercell at one k-point, with the atoms held where r²SCAN+rVV10 left them after a search in PBEsol, and corrected for its size", "program": "VASP 6.6.1, with our DFT code for the band gap and the permittivities, and pydefect 0.10.1 for the correction", "known_error": "Seventeen donors' levels were 0.19 eV from measured ones on average, but the six deeper than 0.1 eV were 0.4 off and the worst 1.7."}, "notes": ["Where Zr has a partly filled d or f shell, its levels are less sure, since its structures and spins are r²SCAN's, and a hybrid too can misplace such a shell.", "A DX centre isn't ruled out, since the search has missed that deep state of charge −1 in other such donors. Only the nearest neighbours are listed, so longer bonds may be left out.", "A shallow level's depth isn't the hybrid's own, since the model takes its mass and permittivity from the study in r²SCAN.", "The remaining notes are on the crystal's structure and ground state.", "Without spin–orbit coupling, a narrow gap in r²SCAN+rVV10 of a compound of Sb, Te, Hg or Tl can be too wide as well as too narrow."], "caution": "Some of these results are doubtful; see the notes after them.", "values": {"host_band_gap_eV": 1.05, "stable_charges": [1, 0], "further_charges_may_be_stable": true, "transition_levels": [{"charges": "+1/0", "above_valence_band_eV": 1.02, "below_conduction_band_eV": 0.03, "kind": "shallow donor"}]}, "structure": {"cell": {"a": 11.577, "b": 14.314, "c": 6.951}, "sites": [["Sc", "4a", 0, 0.0924, 0], ["Sc", "8b", 0.1815, 0.4036, 0.11], ["Ga", "4a", 0, 0.2938, 0.6392], ["Te", "4a", 0, 0.2793, 0.267], ["Te", "4a", 0, 0.462, 0.7975], ["Te", "8b", 0.1648, 0.039, 0.3017], ["Te", "8b", 0.1721, 0.225, 0.8374]], "relaxed_in": "r²SCAN+rVV10", "starting_structure": "a calculated one from the Alexandria database"}, "ground_state": {"method": "r²SCAN+rVV10", "program": "our DFT code", "energy_above_hull_meV_per_atom": 108, "magnetic_order": "none"}, "notes_on_the_results": {"notes": ["Charges from +1 to −1 were calculated, in a supercell of 60 atoms whose images lie 11.5 Å apart. There, at one mean-value k-point, away from Γ, VASP relaxed nine defect structures with PBEsol, and then, with r²SCAN+rVV10, the best at each charge that the defect held. A relaxation stops, often at its first step in the second functional, once it is predicted to gain under 4 meV more in the first or 8 meV in the second, and that gain is counted. One that runs out of steps may have up to 50 meV left. The size correction (after Kumagai and Oba) uses a static permittivity of 18 to 20 by axis. Of two sites it is on the one that is lowest at a charge of +1, by 0.21 eV in PBEsol. Its other charges were started only there, and on another site its levels may differ.", "VASP then ran DD-RSH-CAM on two of the defect's structures and on the perfect cell, with the atoms held. Those are the states that were stable in r²SCAN or might become so, and the hybrid hasn't tested any other charge. The valence-band top is the perfect cell's highest level, moved by r²SCAN's step from its k-point to the true top, and the gap of 1.1 eV is DD-RSH-CAM's by our DFT code. These values leave out spin–orbit coupling, which narrows the ground state's gap by 0.07 eV. DD-RSH-CAM's share of exact exchange falls from 100% at short range to 8% at long range, which is the inverse of the crystal's electronic permittivity, and is half way between at 0.4 Å.", "As the Fermi level rises through the gap, the defect's charge goes from +1 to 0. (+1/0) is shallow: no deeper state of its electron was found, and a hydrogen-like model with a calculated band mass of 0.68 free-electron masses binds it by roughly 0.027 eV. No negative state was found to be stable in the gap.", "Counting from the valence-band top, the study from r²SCAN+rVV10's energies, in HSE06's gap of 1.1 eV, has (+1/0) shallow, about 0.027 eV from the conduction-band bottom by a hydrogen-like model.", "At a charge of +1, it has 7 Te at 2.89 to 3.22 Å, where Sc had 7 Te at 2.94 to 3.26 Å.", "In DD-RSH-CAM some of the charge is in a band at a charge of 0, so that state is left out.", "These further numbers aren't settled. A state at a charge of 0 isn't counted, since some of the charge is in a band. If it is counted, then by DD-RSH-CAM's own states, at +1 and 0, (+1/0) lies 0.21 eV below the conduction-band bottom. The energy of so spread an electron depends on the cell. At its one k-point, the perfect crystal's lowest empty level lies 0.08 eV above the conduction-band bottom, and the electron gains up to 0.13 eV by exchange with itself."]}, "run_times": {"this_property": ["Our DFT code, r²SCAN DFPT permittivity and Born charges with their ground state (20 atoms, 64 k-points, 240-point k-mesh for the field's response in a reduced basis): 16 min on 16 vCPUs (AMD EPYC).", "Our DFT code, RPA@r²SCAN dielectric matrix at one q-point with its ground state (20 atoms, 2 k-points, 2,402 empty bands, 100 eV screening cutoff): 79 s on 16 vCPUs (AMD EPYC).", "Our DFT code, DD-RSH-CAM single point (20 atoms, 36 k-points): 2.6 min on 32 vCPUs (AMD EPYC).", "Our DFT code, DD-RSH-CAM's screened stand-in single point with band energies (20 atoms, 36 k-points, bands at 3 k-points): 6.7 min on 32 vCPUs (AMD EPYC).", "Our DFT code, r²SCAN single point, 2 runs (20 atoms): 39 s (16 k-points) and 1.7 min (64 k-points) on 4 vCPUs (Intel Xeon).", "Our DFT code, r²SCAN single point with band energies, 2 runs (20 atoms, 48 k-points): 62 s (bands at 20 k-points) and 2.0 min (bands at 67 k-points) on 16 vCPUs (AMD EPYC).", "Our DFT code, r²SCAN single point with band energies, 2 runs (20 atoms): 1.7 min (54 k-points, bands at 4 k-points) and 2.2 min (48 k-points, bands at 7 k-points) on 4 vCPUs (Intel Xeon).", "Our DFT code, HSE06 single point with band energies (20 atoms, 36 k-points, bands at 3 k-points): 5.1 min on 32 vCPUs (Intel Xeon).", "Our DFT code, r²SCAN DFPT Γ-point phonons, permittivity and Born charges with their ground state (20 atoms, 64 k-points, 240-point k-mesh for the field's response in a reduced basis): 1.9 h on 16 vCPUs (AMD EPYC).", "pydefect, finite-size charge corrections, 9 runs: 2 to 3 s each on 4 vCPUs (AMD EPYC), summing to 24 s.", "Its runs, timed or not, include those on the perfect crystal, and the semilocal search for the defect's structures."]}}